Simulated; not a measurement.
{"formula": "La2AgCuO2S2", "space_group": "P-4m2", "property": "band gap", "method": {"name": "HSE06, without phonons or spin–orbit coupling, but for the values that name the coupling", "program": "dft", "known_error": "In our tests on 80 compounds of Cu or Ag, HSE06 missed the measured gap by 0.35 eV on average, and was usually too narrow."}, "notes": ["The remaining notes are on the crystal's structure and ground state.", "r²SCAN binds monovalent Cu in oxides too weakly against divalent Cu and the metal, by about 0.1 eV for each Cu atom in our test against measurement. So it makes Cu₂O unstable against CuO and Cu, though the real one is stable."], "values": {"band_gap_eV": 2.6, "gap_type": "direct", "valence_top_at": "Γ", "conduction_bottom_at": "Γ", "least_direct_gap_eV": 2.6, "band_gap_with_spin_orbit_eV": 2.6}, "structure": {"cell": {"a": 4.03, "c": 8.827}, "sites": [["Ag", "1a", 0, 0, 0], ["La", "2g", 0, 0.5, 0.3586], ["Cu", "1b", 0.5, 0.5, 0], ["O", "1c", 0.5, 0.5, 0.5], ["O", "1d", 0, 0, 0.5], ["S", "2g", 0, 0.5, 0.8224]], "relaxed_in": "r²SCAN", "starting_structure": "a calculated one from the Open Quantum Materials Database"}, "ground_state": {"method": "r²SCAN", "program": "dft", "energy_above_hull_meV_per_atom": 33, "band_gap_eV": 1.86, "magnetic_order": "none"}, "notes_on_the_results": {"notes": ["Spin–orbit coupling doesn't change the gap in r²SCAN on this structure, and so is taken not to change HSE06's."]}, "run_times": {"this_property": ["HSE06 single point (8 atoms, 64 k-points): 12 s on 16 vCPUs (AMD EPYC).", "r²SCAN+SOC single point with band energies (8 atoms, 64 k-points, with a search for the band edges over many further k-points): 25 s on 16 vCPUs (AMD EPYC).", "Together these used 9.9 vCPU-minutes.", "Of these, the runs added for a study of the band edges with spin–orbit coupling (methods run: r²SCAN+SOC) used 6.7 vCPU-minutes.", "A calculation may also rest on runs that weren't added for it."]}}